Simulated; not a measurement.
{"formula": "Sc5Ga2Sn", "space_group": "I4/mcm", "property": "magnetic ground state among collinear orders", "method": {"name": "r²SCAN", "program": "dft", "known_error": "On metals with no moment on V to Ni or in an f shell in our tests, it told rightly whether a magnet has a net moment or is an antiferromagnet in 4 of 7, gave moments to 7 of 18 that have no magnetic order, and made weak magnets' moments several times too large. Its competing phases and elements may have used any of our builds. Put on one zero, their energies agreed within 0.13 meV per atom in nine of ten, but about one magnetic run in fifty ended in another state."}, "notes": ["The moments are spins alone, and a site's is that within a sphere whose radius is about 0.4 of its atom's shortest bond.", "A label such as Sc1 counts that element's sites, in the structure's order.", "The values with spin–orbit coupling rest on a further run, with no atom moved and the spins started along c. All the others leave it out.", "The polarisation is averaged over about 0.1 eV."], "caution": "Some of these results are doubtful; see the notes after them.", "structure": {"cell": {"a": 7.346, "c": 12.839}, "sites": [["Sc", "4c", 0, 0, 0], ["Sc", "16l", 0.1604, 0.6604, 0.1437], ["Ga", "8h", 0.3674, 0.8674, 0], ["Sn", "4a", 0, 0, 0.25]], "relaxed_in": "r²SCAN", "starting_structure": "a calculated one from the Alexandria database"}, "values": {"magnetic_order": "ferromagnetic", "kind_of_order_is_decided_in_this_method": false, "net_moment_μB_per_formula_unit": 0.83, "magnetisation_T": 0.056, "site_moments_μB": {"Sc1": 0.14, "Sc2": 0.08}, "spin_polarisation_at_fermi_level_percent": 24, "with_spin_orbit": {"net_spin_moment_μB_per_formula_unit": 0.78}, "without_it_on_the_same_k_points": {"net_spin_moment_μB_per_formula_unit": 0.78}, "list_of_orders": [{"order": "parallel spins", "energy_meV_per_magnetic_atom": 0}, {"order": "no moments", "energy_meV_per_magnetic_atom": 3.0}]}, "ground_state": {"method": "r²SCAN", "program": "dft", "energy_above_hull_meV_per_atom": 0}, "notes_on_the_results": {"notes": ["By their coarse meshes of k-points, the list's energies can be several meV off.", "The magnetic order is undecided, since the lowest states are too close to rank with confidence. One of them has no moments, and the values are for another. DFT often gives a metal weak moments that the real one lacks, so this one's may not be real.", "No state is clearly lower than this one, of those found from seven collinear starts. The list's distances and energies, per Sc, are from rougher runs with fewer k-points, on the structure relaxed from parallel spins. With the full k-points, and relaxed only where that promised a gain, the best other state lies 2.9 meV per Sc higher. One rougher run, whose opposed spins are slight within the atomic spheres, ended 0.9 meV per Sc above parallel spins, and isn't counted among the other states."]}}